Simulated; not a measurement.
{"material": "amorphous Si₀.₉Ga₀.₁O₁.₆₇N₀.₁₉ on monolayer MoTe₂", "family": "amorphous insulators on monolayer channels", "design": {"channel": "MoTe2", "host": "Si", "guest": "Ga", "share": 0.1, "nitrogen": 0.1}, "what": "one periodic stack of amorphous Si₀.₉Ga₀.₁O₁.₆₇N₀.₁₉ and monolayer MoTe₂, with two interfaces", "formula": "Ga6Mo12H8N12O97Si51Te24", "method": "A stack is periodic, with one perfect trigonal prismatic sheet of 12 formula units between the two faces of a film of the insulator. The film was melted and quenched alone by the learned potential PET-MAD, with every mass set to 25 u, and four hydrogens on each face, which extra anions balance (two H₂O in an oxide). Restraints kept it within 21 Å, the anions apart, and each hydrogen on an anion near its face. That potential, with D3's dispersion, laid the sheet on the film and set the stack's height. Then r²SCAN+rVV10 relaxed its atoms for up to about eight steps at Γ, and r²SCAN at one other k-point lined up the sheet and the film's middle by the potentials at their atoms. The insulator's edges are medians over 6 cells of the glass alone, which PET-MAD quenched and r²SCAN relaxed. They are from PBE0 with 1/ε∞ of exact exchange, in one snapshot of PET-MAD's zero-point and 300 K vibrations. The sheet is cut from the 2H crystal, as r²SCAN+rVV10 relaxes that. Its edges are the free sheet's in HSE06, each moved as spin–orbit coupling moves r²SCAN's. The code is our DFT code, but for the crystal, the spin–orbit shifts and the glass's ε∞, which are VASP's.", "check_against_measurements": {"summary": "This method failed its check, against 20 barriers for holes by photoemission on MoS₂ and WS₂ of one or more layers. A change of insulator was 1.31 eV off (root mean square), where 0.5 was allowed and predicting no change gives 1.28. The values were 1.0 eV off, and the worst, one each of TiO₂ and ZnO, 2.5 eV. Three changes of channel on silica were 0.95 eV off, against 0.57. Six conduction edges by internal photoemission were from 0.4 eV too low to 1.4 eV too high. These figures are from before hydrogen was tethered to the anions in the melt. The channel's gap, which the barrier for electrons subtracts, is unchecked, as are the density, the permittivity and the bonds.", "properties": {}}, "caveats": ["The barriers rest on the dipoles of the film's faces, which the potential and the assumed amount of hydrogen set, and the standard errors leave that out. The potential feels no long-range field, and nothing keeps a film unpolarised. So a stack's barriers are for the film's middle, between faces whose own can differ by 2 eV. An insulator that is grown on a sheet may meet it quite differently, and its screening of the sheet's gap isn't included.", "A stack has a gap if r²SCAN gives it over 0.3 eV at its one k-point. The others are averaged in, and the mean is unsound if they are the majority.", "By our own rule, a cell is partly crystallised if its cations' strongest Bragg peak is over half a perfect crystal's. Glassy ones have 0.15 to 0.4 of it, and some lie between.", "The hybrid's gaps of these glasses can miss those of real films by about 2 eV either way. Silica's is 9.9 eV against a measured 8.9 (Afanas'ev and Stesmans, 2000).", "The quick quench leaves defects in some films, such as molecules of water, or silicon with under four anions."], "against_photoemission": "This very pair wasn't compared. In the check's SiO₂ on multilayer MoTe₂, the insulator's conduction edge over the channel's valence edge is 0.28 eV below one group's measured value. Nitrogen moves the valence edge, and this design may miss by another amount.", "this_stack": {"electron_barrier_ev": 1.638, "hole_barrier_ev": 5.16, "r2scan_gap_at_one_k_point_ev": 0.095}, "mean_of_all_stacks": {"electron_barrier_ev": 2.144, "hole_barrier_ev": 4.65, "percent_with_a_gap": 75.0}, "partly_crystallised": false, "strongest_bragg_peak_of_the_cations": 0.149, "closest_pair_across_without_hydrogen": {"atoms": "Te–O", "angstrom": 3.03}, "hydrogens_on_no_anion": 0, "oxygens_with_two_or_more_hydrogens": 0, "silicons_with_under_four_anions": 2, "quench_ps": 13.8, "structure_from_learned_potential": {"lattice_angstrom": [[12.271, 0.0, 0.0], [-6.135, 10.627, 0.0], [0.0, 0.0, 28.712]], "sites_fractional": [["Mo", 0.1604, 0.6734, 0.0563], ["Te", 0.8262, 0.3397, 0.993], ["Te", 0.8277, 0.3452, 0.1151], ["Mo", 0.327, 0.0063, 0.0584], ["Te", 0.9958, 0.6767, 0.9929], ["Te", 0.9928, 0.6734, 0.1184], ["Mo", 0.16, 0.1741, 0.0575], ["Te", 0.8231, 0.8379, 0.9956], ["Te", 0.8265, 0.8416, 0.1193], ["Mo", 0.3268, 0.5066, 0.0572], ["Te", 0.994, 0.172, 0.9936], ["Te", 0.9925, 0.1748, 0.1192], ["Mo", 0.4935, 0.8399, 0.0571], ["Te", 0.1623, 0.5075, 0.9931], ["Te", 0.1588, 0.5056, 0.1188], ["Mo", 0.4935, 0.3398, 0.0575], ["Te", 0.163, 0.0085, 0.9956], ["Te", 0.1592, 0.0073, 0.1203], ["Mo", 0.658, 0.672, 0.0577], ["Te", 0.3268, 0.3396, 0.9949], ["Te", 0.3267, 0.3401, 0.1202], ["Mo", 0.8262, 0.0079, 0.0566], ["Te", 0.4928, 0.6728, 0.9945], ["Te", 0.4925, 0.6729, 0.1204], ["Mo", 0.6591, 0.1722, 0.0561], ["Te", 0.3278, 0.8415, 0.9945], ["Te", 0.3261, 0.8382, 0.1199], ["Mo", 0.827, 0.5108, 0.0546], ["Te", 0.491, 0.171, 0.9951], ["Te", 0.4954, 0.1739, 0.1201], ["Mo", 0.9937, 0.8412, 0.057], ["Te", 0.6567, 0.5066, 0.9937], ["Te", 0.6618, 0.5068, 0.1195], ["Mo", 0.995, 0.3405, 0.0552], ["Te", 0.6592, 0.0057, 0.9937], ["Te", 0.6598, 0.0072, 0.1191], ["O", 0.6747, 0.9926, 0.6227], ["Si", 0.5429, 0.9786, 0.472], ["Si", 0.0999, 0.8363, 0.7168], ["O", 0.1684, 0.4984, 0.4285], ["O", 0.7336, 0.0399, 0.2676], ["Si", 0.1216, 0.0339, 0.3058], ["Si", 0.5458, 0.1827, 0.4132], ["O", 0.4401, 0.3559, 0.7253], ["O", 0.4657, 0.9983, 0.7678], ["Si", 0.2005, 0.11, 0.7019], ["Si", 0.0213, 0.1149, 0.4518], ["Si", 0.7099, 0.9595, 0.8192], ["O", 0.8385, 0.6903, 0.5545], ["Si", 0.6859, 0.6835, 0.2533], ["O", 0.7395, 0.6777, 0.7705], ["N", 0.06, 0.373, 0.6933], ["N", 0.5505, 0.889, 0.8342], ["Ga", 0.2798, 0.9697, 0.3925], ["O", 0.8401, 0.4215, 0.6852], ["O", 0.5924, 0.2143, 0.3591], ["O", 0.0133, 0.7158, 0.4923], ["O", 0.8633, 0.4745, 0.5426], ["Si", 0.9443, 0.9531, 0.8537], ["Si", 0.1336, 0.071, 0.5344], ["O", 0.4967, 0.0891, 0.8516], ["O", 0.1402, 0.3668, 0.3109], ["O", 0.8989, 0.8605, 0.4874], ["N", 0.5963, 0.5358, 0.2482], ["O", 0.0373, 0.733, 0.6758], ["Si", 0.4736, 0.5171, 0.3842], ["Si", 0.9857, 0.4655, 0.6965], ["O", 0.1564, 0.8696, 0.4301], ["N", 0.9671, 0.3935, 0.3693], ["Ga", 0.2048, 0.4996, 0.6683], ["O", 0.975, 0.9722, 0.319], ["O", 0.1847, 0.2652, 0.8878], ["O", 0.1144, 0.1888, 0.5566], ["O", 0.143, 0.9846, 0.2544], ["Si", 0.3768, 0.7723, 0.6448], ["O", 0.6098, 0.3124, 0.4426], ["O", 0.4993, 0.6605, 0.3921], ["O", 0.5315, 0.8853, 0.3115], ["Si", 0.549, 0.0224, 0.8156], ["O", 0.9297, 0.1976, 0.7557], ["O", 0.9466, 0.4224, 0.4648], ["O", 0.6548, 0.7913, 0.2688], ["Si", 0.6016, 0.4356, 0.4555], ["O", 0.3752, 0.7547, 0.7674], ["Si", 0.9991, 0.2162, 0.5418], ["N", 0.3629, 0.6283, 0.6641], ["Si", 0.004, 0.2163, 0.7064], ["Si", 0.373, 0.2667, 0.7714], ["O", 0.0131, 0.3549, 0.5437], ["O", 0.7255, 0.8849, 0.7747], ["O", 0.6324, 0.9977, 0.5206], ["O", 0.8986, 0.1272, 0.6685], ["Ga", 0.7883, 0.0022, 0.5261], ["Si", 0.2193, 0.4023, 0.4375], ["O", 0.3244, 0.1667, 0.6646], ["O", 0.0391, 0.6218, 0.4123], ["O", 0.5855, 0.5043, 0.41], ["O", 0.4411, 0.055, 0.2957], ["Si", 0.9775, 0.4556, 0.5186], ["N", 0.5687, 0.2533, 0.672], ["O", 0.0266, 0.9409, 0.5599], ["O", 0.5992, 0.0928, 0.4352], ["Si", 0.1975, 0.2992, 0.2788], ["O", 0.8849, 0.5888, 0.8037], ["O", 0.0373, 0.6956, 0.5863], ["Si", 0.6426, 0.7328, 0.7675], ["O", 0.8768, 0.1374, 0.5784], ["Si", 0.4599, 0.3039, 0.6756], ["O", 0.9851, 0.9513, 0.9076], ["Si", 0.7202, 0.2784, 0.6802], ["O", 0.9101, 0.283, 0.2831], ["Si", 0.3373, 0.9872, 0.5376], ["O", 0.762, 0.227, 0.6352], ["Si", 0.432, 0.7331, 0.8183], ["Si", 0.03, 0.7369, 0.4349], ["O", 0.27, 0.0743, 0.5406], ["O", 0.531, 0.8508, 0.4504], ["O", 0.5058, 0.635, 0.4827], ["O", 0.6694, 0.2217, 0.2735], ["O", 0.0693, 0.0703, 0.8294], ["Ga", 0.4652, 0.1214, 0.6332], ["O", 0.8701, 0.3616, 0.7947], ["O", 0.2464, 0.768, 0.6333], ["O", 0.8017, 0.2036, 0.2041], ["Si", 0.6705, 0.9128, 0.2982], ["O", 0.1084, 0.2559, 0.4315], ["O", 0.3757, 0.9037, 0.3702], ["O", 0.7556, 0.9315, 0.3436], ["Si", 0.8036, 0.1204, 0.6283], ["N", 0.9258, 0.1261, 0.4936], ["Si", 0.0995, 0.7137, 0.5341], ["Si", 0.8612, 0.8432, 0.4339], ["O", 0.7285, 0.2097, 0.7269], ["O", 0.479, 0.4017, 0.4869], ["Si", 0.7759, 0.5428, 0.5385], ["Si", 0.7775, 0.1876, 0.2602], ["Si", 0.5152, 0.6495, 0.6681], ["O", 0.3004, 0.8291, 0.2816], ["O", 0.0748, 0.5531, 0.6521], ["O", 0.9051, 0.8141, 0.8336], ["O", 0.3423, 0.3759, 0.261], ["O", 0.653, 0.4752, 0.573], ["Si", 0.4522, 0.1926, 0.8525], ["Si", 0.9668, 0.5159, 0.7969], ["O", 0.2004, 0.981, 0.3364], ["Si", 0.5612, 0.7365, 0.4401], ["O", 0.8251, 0.9775, 0.8533], ["O", 0.2815, 0.2934, 0.8045], ["Ga", 0.552, 0.9605, 0.5806], ["O", 0.0265, 0.5478, 0.7433], ["Si", 0.8131, 0.2207, 0.773], ["O", 0.4641, 0.3795, 0.6305], ["Si", 0.484, 0.4254, 0.2815], ["O", 0.575, 0.7097, 0.7168], ["Si", 0.5486, 0.5041, 0.597], ["O", 0.1095, 0.5882, 0.5275], ["O", 0.2741, 0.1284, 0.7505], ["O", 0.4224, 0.9822, 0.4943], ["O", 0.1181, 0.0802, 0.479], ["Ga", 0.2553, 0.946, 0.277], ["Si", 0.8788, 0.7154, 0.7911], ["O", 0.3341, 0.4224, 0.4037], ["O", 0.5362, 0.2939, 0.8923], ["O", 0.1906, 0.1832, 0.3094], ["Si", 0.8835, 0.8348, 0.5422], ["Si", 0.554, 0.2071, 0.3052], ["Si", 0.0274, 0.4808, 0.4151], ["O", 0.112, 0.2463, 0.2314], ["O", 0.456, 0.7989, 0.5984], ["O", 0.5266, 0.6743, 0.8041], ["N", 0.5997, 0.6257, 0.6326], ["O", 0.9956, 0.7973, 0.7562], ["O", 0.911, 0.7512, 0.4141], ["O", 0.1169, 0.9636, 0.6919], ["Si", 0.9944, 0.3125, 0.3318], ["O", 0.7782, 0.8714, 0.5574], ["Si", 0.0967, 0.6927, 0.6347], ["O", 0.2338, 0.8529, 0.7337], ["O", 0.4322, 0.8767, 0.6872], ["O", 0.4815, 0.2635, 0.8017], ["O", 0.1193, 0.1834, 0.7032], ["O", 0.4827, 0.4873, 0.3312], ["O", 0.7112, 0.7926, 0.4338], ["O", 0.3178, 0.65, 0.8503], ["O", 0.4463, 0.5011, 0.56], ["O", 0.0731, 0.5578, 0.8349], ["O", 0.2304, 0.8416, 0.5391], ["O", 0.5037, 0.3009, 0.2898], ["O", 0.9504, 0.1659, 0.3478], ["O", 0.3956, 0.1202, 0.4153], ["O", 0.727, 0.5293, 0.4851], ["O", 0.2787, 0.4282, 0.4905], ["N", 0.8369, 0.7531, 0.2377], ["Si", 0.9051, 0.022, 0.3557], ["O", 0.3008, 0.1364, 0.8613], ["N", 0.7132, 0.1005, 0.8078], ["Si", 0.2047, 0.1878, 0.846], ["Si", 0.4174, 0.9107, 0.3178], ["Si", 0.3741, 0.8681, 0.7402], ["N", 0.4464, 0.0344, 0.5825], ["Si", 0.426, 0.4926, 0.5045], ["N", 0.936, 0.9962, 0.4115], ["H", 0.0343, 0.2477, 0.2335], ["H", 0.8762, 0.7007, 0.2295], ["H", 0.9001, 0.8437, 0.2448], ["H", 0.8477, 0.291, 0.1952], ["H", 0.2109, 0.3517, 0.8804], ["H", 0.5265, 0.3667, 0.8954], ["H", 0.9867, 0.8757, 0.9152], ["H", 0.1685, 0.594, 0.8377]]}, "structure_after_r2scan": {"lattice_angstrom": [[12.271, 0.0, 0.0], [-6.135, 10.627, 0.0], [0.0, 0.0, 28.712]], "sites_fractional": [["Mo", 0.136, 0.7431, 0.0614], ["Te", 0.7983, 0.4096, 0.9988], ["Te", 0.7998, 0.4116, 0.1232], ["Mo", 0.2964, 0.0742, 0.0629], ["Te", 0.9664, 0.7438, 0.0006], ["Te", 0.9679, 0.7448, 0.1229], ["Mo", 0.1377, 0.2445, 0.0614], ["Te", 0.7992, 0.9116, 0.9988], ["Te", 0.7996, 0.9125, 0.1248], ["Mo", 0.2984, 0.5755, 0.0614], ["Te", 0.968, 0.2439, 0.9991], ["Te", 0.9697, 0.2443, 0.1225], ["Mo", 0.4645, 0.9102, 0.0607], ["Te", 0.1339, 0.577, 0.9979], ["Te", 0.1332, 0.5763, 0.1245], ["Mo", 0.4667, 0.4137, 0.0626], ["Te", 0.135, 0.0778, 0.999], ["Te", 0.1325, 0.078, 0.1256], ["Mo", 0.6344, 0.7448, 0.0616], ["Te", 0.3018, 0.4115, 0.9986], ["Te", 0.2997, 0.4113, 0.1253], ["Mo", 0.7976, 0.0764, 0.0614], ["Te", 0.4661, 0.7431, 0.9987], ["Te", 0.4658, 0.7438, 0.1236], ["Mo", 0.6327, 0.2422, 0.0618], ["Te", 0.2987, 0.9113, 0.9984], ["Te", 0.2995, 0.9088, 0.125], ["Mo", 0.7969, 0.5761, 0.0616], ["Te", 0.4634, 0.2431, 0.0013], ["Te", 0.4659, 0.2439, 0.1248], ["Mo", 0.9669, 0.9144, 0.0618], ["Te", 0.6322, 0.5775, 0.9988], ["Te", 0.6338, 0.5797, 0.125], ["Mo", 0.9677, 0.4126, 0.0611], ["Te", 0.632, 0.0771, 0.9981], ["Te", 0.6291, 0.073, 0.1237], ["O", 0.6768, 0.9709, 0.6212], ["Si", 0.5456, 0.9633, 0.4719], ["Si", 0.1071, 0.8182, 0.7147], ["O", 0.1728, 0.4866, 0.4291], ["O", 0.748, 0.0409, 0.2629], ["Si", 0.1369, 0.0277, 0.3048], ["Si", 0.545, 0.1672, 0.4151], ["O", 0.4409, 0.3365, 0.7258], ["O", 0.4742, 0.9809, 0.7647], ["Si", 0.2054, 0.0908, 0.6999], ["Si", 0.024, 0.1005, 0.4514], ["Si", 0.7173, 0.9412, 0.8173], ["O", 0.8415, 0.675, 0.5533], ["Si", 0.6978, 0.6809, 0.2528], ["O", 0.7485, 0.6622, 0.7668], ["N", 0.0634, 0.3513, 0.6891], ["N", 0.5566, 0.869, 0.8306], ["Ga", 0.2855, 0.9539, 0.3908], ["O", 0.8468, 0.4033, 0.6829], ["O", 0.5911, 0.2052, 0.3617], ["O", 0.0162, 0.7035, 0.4912], ["O", 0.8653, 0.4587, 0.5405], ["Si", 0.9474, 0.9288, 0.8549], ["Si", 0.1362, 0.0559, 0.5337], ["O", 0.4999, 0.0656, 0.8489], ["O", 0.1568, 0.3604, 0.31], ["O", 0.8997, 0.8467, 0.4863], ["N", 0.6086, 0.5327, 0.2515], ["O", 0.0413, 0.7112, 0.675], ["Si", 0.4743, 0.5007, 0.3842], ["Si", 0.9931, 0.4458, 0.6933], ["O", 0.1612, 0.8531, 0.4282], ["N", 0.9797, 0.386, 0.3664], ["Ga", 0.2112, 0.4733, 0.6608], ["O", 0.9907, 0.966, 0.3185], ["O", 0.1879, 0.2418, 0.8895], ["O", 0.1168, 0.174, 0.5558], ["O", 0.1595, 0.9829, 0.2528], ["Si", 0.3795, 0.7542, 0.6422], ["O", 0.6086, 0.295, 0.4458], ["O", 0.5003, 0.6441, 0.3923], ["O", 0.5491, 0.8868, 0.3099], ["Si", 0.5555, 0.0029, 0.8131], ["O", 0.9366, 0.1804, 0.7541], ["O", 0.9489, 0.4045, 0.4629], ["O", 0.6685, 0.7927, 0.2641], ["Si", 0.6022, 0.4204, 0.4557], ["O", 0.384, 0.7373, 0.7635], ["Si", 0.0001, 0.1998, 0.541], ["N", 0.369, 0.6134, 0.6624], ["Si", 0.0077, 0.1964, 0.7044], ["Si", 0.3745, 0.2436, 0.7714], ["O", 0.0135, 0.3384, 0.5423], ["O", 0.7345, 0.8696, 0.772], ["O", 0.6354, 0.983, 0.5201], ["O", 0.8992, 0.1046, 0.6678], ["Ga", 0.7899, 0.9853, 0.5256], ["Si", 0.2224, 0.3898, 0.4386], ["O", 0.3317, 0.1518, 0.6632], ["O", 0.0392, 0.6056, 0.4122], ["O", 0.5864, 0.4871, 0.4096], ["O", 0.4545, 0.0509, 0.2945], ["Si", 0.9795, 0.4395, 0.5167], ["N", 0.5736, 0.2371, 0.6714], ["O", 0.0285, 0.9254, 0.5588], ["O", 0.6017, 0.0786, 0.4356], ["Si", 0.2103, 0.2884, 0.2783], ["O", 0.893, 0.5718, 0.7994], ["O", 0.0387, 0.6776, 0.585], ["Si", 0.652, 0.7181, 0.7644], ["O", 0.8793, 0.121, 0.578], ["Si", 0.4669, 0.2902, 0.6761], ["O", 0.978, 0.9223, 0.9092], ["Si", 0.725, 0.2609, 0.6794], ["O", 0.9286, 0.2748, 0.2804], ["Si", 0.3396, 0.9711, 0.5376], ["O", 0.7608, 0.2043, 0.6344], ["Si", 0.4392, 0.7134, 0.8144], ["Si", 0.0331, 0.723, 0.4338], ["O", 0.2719, 0.0584, 0.5407], ["O", 0.5344, 0.836, 0.4499], ["O", 0.512, 0.6224, 0.483], ["O", 0.6885, 0.2222, 0.2811], ["O", 0.0764, 0.0459, 0.8326], ["Ga", 0.4652, 0.1065, 0.6329], ["O", 0.8778, 0.3448, 0.7927], ["O", 0.249, 0.7502, 0.6313], ["O", 0.7978, 0.2205, 0.2042], ["Si", 0.686, 0.9138, 0.2937], ["O", 0.1111, 0.2439, 0.4333], ["O", 0.3873, 0.8957, 0.3682], ["O", 0.7703, 0.9293, 0.3392], ["Si", 0.8047, 0.0994, 0.6277], ["N", 0.9275, 0.1085, 0.4934], ["Si", 0.1013, 0.6983, 0.5329], ["Si", 0.8648, 0.8307, 0.4324], ["O", 0.7344, 0.1926, 0.7259], ["O", 0.4804, 0.3883, 0.4873], ["Si", 0.7783, 0.5275, 0.5374], ["Si", 0.7907, 0.19, 0.2594], ["Si", 0.5228, 0.6379, 0.6656], ["O", 0.3171, 0.8253, 0.2785], ["O", 0.0787, 0.5324, 0.6482], ["O", 0.909, 0.7924, 0.8322], ["O", 0.353, 0.3651, 0.2584], ["O", 0.6561, 0.4585, 0.5722], ["Si", 0.4603, 0.1725, 0.8519], ["Si", 0.9752, 0.4989, 0.7937], ["O", 0.2122, 0.9696, 0.3346], ["Si", 0.5647, 0.7219, 0.4396], ["O", 0.8305, 0.9568, 0.8514], ["O", 0.2831, 0.2683, 0.805], ["Ga", 0.5539, 0.9446, 0.5799], ["O", 0.0351, 0.5281, 0.7402], ["Si", 0.82, 0.2032, 0.7717], ["O", 0.4711, 0.3688, 0.6318], ["Si", 0.4928, 0.4171, 0.2812], ["O", 0.5852, 0.6988, 0.7139], ["Si", 0.5539, 0.4901, 0.5966], ["O", 0.111, 0.5726, 0.5253], ["O", 0.2767, 0.107, 0.7487], ["O", 0.4246, 0.9641, 0.4946], ["O", 0.121, 0.065, 0.4783], ["Ga", 0.2688, 0.9392, 0.274], ["Si", 0.8868, 0.699, 0.7886], ["O", 0.3365, 0.4072, 0.4053], ["O", 0.5546, 0.2726, 0.8897], ["O", 0.2086, 0.177, 0.3106], ["Si", 0.8854, 0.8193, 0.5412], ["Si", 0.5636, 0.2016, 0.3069], ["Si", 0.0321, 0.4669, 0.4137], ["O", 0.1174, 0.2248, 0.2334], ["O", 0.4563, 0.7815, 0.595], ["O", 0.5357, 0.6568, 0.8007], ["N", 0.6096, 0.6151, 0.6306], ["O", 0.0051, 0.785, 0.7546], ["O", 0.9146, 0.7382, 0.4131], ["O", 0.1266, 0.9449, 0.688], ["Si", 0.01, 0.3053, 0.3298], ["O", 0.7799, 0.8548, 0.5569], ["Si", 0.0994, 0.6724, 0.6329], ["O", 0.2412, 0.8352, 0.7314], ["O", 0.4377, 0.8612, 0.6837], ["O", 0.4842, 0.2398, 0.8004], ["O", 0.1226, 0.1622, 0.7008], ["O", 0.4784, 0.469, 0.3314], ["O", 0.7144, 0.7794, 0.4319], ["O", 0.3232, 0.6275, 0.8452], ["O", 0.4489, 0.4856, 0.5607], ["O", 0.0817, 0.544, 0.8317], ["O", 0.2318, 0.8259, 0.5387], ["O", 0.5146, 0.2944, 0.2897], ["O", 0.9678, 0.1602, 0.3472], ["O", 0.395, 0.1013, 0.4179], ["O", 0.7291, 0.5165, 0.4842], ["O", 0.2819, 0.4179, 0.4917], ["N", 0.8481, 0.7461, 0.2374], ["Si", 0.9182, 0.0151, 0.3537], ["O", 0.3109, 0.12, 0.8628], ["N", 0.72, 0.0821, 0.806], ["Si", 0.2106, 0.1664, 0.8481], ["Si", 0.4312, 0.9064, 0.3156], ["Si", 0.3821, 0.8511, 0.7372], ["N", 0.4479, 0.0173, 0.5827], ["Si", 0.4293, 0.4803, 0.5051], ["N", 0.9406, 0.9839, 0.4103], ["H", 0.0454, 0.237, 0.2339], ["H", 0.8876, 0.6931, 0.2305], ["H", 0.9104, 0.8392, 0.2373], ["H", 0.8054, 0.301, 0.1972], ["H", 0.2189, 0.3305, 0.8853], ["H", 0.5397, 0.3377, 0.9009], ["H", 0.9629, 0.8425, 0.9212], ["H", 0.1766, 0.5761, 0.8343]]}, "definitions": "The barrier for holes is the channel's valence edge less the insulator's, and that for electrons is the insulator's conduction edge less the channel's. By our own rule, the glass's valence edge passes over one filled level for every 20 anions, which in oxides usually puts it 0.2 to 0.7 eV under the highest, and with nitrogen can put it further. Its conduction edge passes over up to as many empty levels that are spread over fewer than ten atoms.", "run_times": ["r²SCAN and HSE06 on the channel in our DFT code, 2 runs (3 to 12 atoms): 17 to 235 s each on 16 vCPUs (AMD EPYC, Intel Xeon).", "melt, quench and vibrations of the glass with PET-MAD, 6 runs (117 atoms): 2,548 to 3,934 s each on 4 vCPUs (AMD EPYC).", "r²SCAN relaxation of the glass in our DFT code, 6 runs (117 atoms): 154 to 211 s each on 16 vCPUs (AMD EPYC).", "levels of the glass in our DFT code, once with HSE06 and twice with dielectric-dependent PBE0, 6 runs (117 atoms): 202 to 371 s each on 16 vCPUs (AMD EPYC).", "melt and quench of the film with PET-MAD, 16 runs (174 atoms): 1,606 to 3,369 s each on 4 vCPUs (AMD EPYC, Intel Xeon).", "relaxation of the sheet on the film with PET-MAD and D3, 16 runs (210 atoms): 471 to 1,171 s each on 4 vCPUs (AMD EPYC, Intel Xeon).", "r²SCAN+rVV10 relaxation of the stack in our DFT code, 16 runs (210 atoms): 83 to 332 s each on 16 vCPUs (AMD EPYC)."]}